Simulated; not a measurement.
{"formula": "Ba3SrO4", "space_group": "Cmmm", "property": "point defect", "of": {"defect": "F on O's site", "site": ["O", "4i", 0, 0.2559, 0]}, "method": {"name": "HSE06 supercell at one k-point, with the atoms held where r²SCAN left them after a search in PBEsol, and corrected for its size", "program": "VASP 6.6.1, with our DFT code for the band gap and the permittivities, and pydefect 0.10.1 for the correction"}, "notes": ["Charges from +1 to −1 were calculated, in a supercell of 48 atoms whose images lie 10.2 Å apart. There, at one mean-value k-point, away from Γ, VASP relaxed eleven defect structures with PBEsol, and then, with r²SCAN, the best at each charge that the defect held. A relaxation stops, often at its first step in the second functional, once it is predicted to gain under 4 meV more in the first or 8 meV in the second, and that gain is counted. One that runs out of steps may have up to 50 meV left. The size correction (after Kumagai and Oba) uses a static permittivity of 49 to 64 by axis. Of two sites it is on the one that is lowest at a charge of +1, by 0.10 eV in PBEsol. Its other charges were started only there, and on another site its levels may differ.", "Only the nearest neighbours are listed, so longer bonds may be left out.", "The remaining notes are on the crystal's structure and ground state.", "The gap in r²SCAN is typically 20 to 30% too narrow, by our tests."], "caution": "Some of these results are doubtful; see the notes after them.", "structure": {"cell": {"a": 7.719, "b": 10.903, "c": 3.853}, "sites": [["Ba", "2a", 0, 0, 0], ["Ba", "4f", 0.25, 0.25, 0.5], ["Sr", "2b", 0.5, 0, 0], ["O", "4h", 0.2595, 0, 0.5], ["O", "4i", 0, 0.2559, 0]], "relaxed_in": "r²SCAN", "starting_structure": "a calculated one from the Alexandria database"}, "values": {"host_band_gap_eV": 3.4, "stable_charges": [1, 0], "further_charges_may_be_stable": true, "transition_levels": [{"charges": "+1/0", "above_valence_band_eV": 3.4, "below_conduction_band_eV": 0.0, "kind": "shallow donor"}]}, "ground_state": {"method": "r²SCAN", "program": "our DFT code", "energy_above_hull_meV_per_atom": 24, "magnetic_order": "none"}, "notes_on_the_results": {"notes": ["VASP then ran HSE06 on two of the defect's structures and on the perfect cell, with the atoms held. Those are the states that were stable in r²SCAN or might become so, and the hybrid hasn't tested any other charge. The valence-band top is the perfect cell's highest level, moved by r²SCAN's step from its k-point to the true top, and the gap of 3.4 eV is HSE06's by our DFT code.", "As the Fermi level rises through the gap, the defect's charge goes from +1 to 0. (+1/0) is shallow: no deeper state of its electron was found, and a hydrogen-like model with a calculated band mass of 0.5 free-electron masses binds it by under 0.01 eV. No negative state was found to be stable in the gap.", "Counting from the valence-band top, the study from r²SCAN's energies, in the same gap, has (+1/0) shallow, under 0.01 eV from the conduction-band bottom by a hydrogen-like model.", "At a charge of +1, it has 1 Sr at 2.72 Å and 5 Ba at 2.80 to 2.96 Å, where O had 1 Sr at 2.66 Å and 5 Ba at 2.73 to 2.79 Å.", "In HSE06 some of the charge is in a band at a charge of 0, so that state is left out.", "At a charge of −1 the extra electrons spread widely from each of the search's usual starting structures that settled in PBEsol, whose conduction band lies too low. So four distorted starting structures were relaxed again at a k-point where that band lies 0.61 eV higher. None gave a settled structure with those electrons localised in the gap. A DX centre isn't ruled out.", "These further numbers aren't settled. A state at a charge of 0 isn't counted, since some of the charge is in a band. If it is counted, then by HSE06's own states, at +1 and 0, (+1/0) lies 0.14 eV inside the conduction band. The energy of so spread an electron depends on the cell. At its one k-point, the perfect crystal's lowest empty level lies 0.34 eV above the conduction-band bottom, and the electron gains up to 0.13 eV by exchange with itself.", "A shallow level's depth isn't the hybrid's own, since the model takes its mass and permittivity from the study in r²SCAN. HSE06 often makes so wide a gap too narrow, by a few tenths of an eV or, in the widest, by over 2 eV, so levels may lie further from one edge or both than is given, and one just inside the true gap may be missed."], "on_the_method": {"known_error": "Twenty donors' levels were 0.13 eV from measured ones on average, but the eight deeper than 0.1 eV were 0.3 off and the worst 1.2."}}, "run_times": {"this_property": ["Our DFT code, r²SCAN single point (8 atoms, 54 k-points): 5 s on 4 vCPUs (AMD EPYC).", "Our DFT code, HSE06 single point with band energies (8 atoms, 54 k-points, bands at 1 k-point): 27 s on 16 vCPUs (AMD EPYC).", "Our DFT code, r²SCAN single point with band energies (8 atoms, 128 k-points, bands at 4 k-points): 7 s on 4 vCPUs (AMD EPYC).", "Our DFT code, r²SCAN DFPT Γ-point phonons, permittivity and Born charges with their ground state (8 atoms, 96 k-points, further k-points of its own for the field's response): 20 s on 16 vCPUs (AMD EPYC).", "pydefect, finite-size charge corrections, 11 runs: 2 s each on 4 vCPUs (AMD EPYC), summing to 22 s.", "Its runs, timed or not, include those on the perfect crystal, and the semilocal search for the defect's structures."]}}